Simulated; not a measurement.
{"formula": "SrIr3Sn2", "space_group": "P6/mmm", "property": "Bader charges", "method": {"name": "r²SCAN, with Bader's analysis of the density", "program": "our DFT code", "known_error": "In our tests on over 100 crystals, our DFT code's and VASP's mean charges of an element differed by 0.01 e in the median, and by about 0.3 e at most, in perchlorates, where our DFT code's match a calculation with all the electrons."}, "notes": ["A Bader charge is not an oxidation state: in a salt it's usually smaller, and in an alloy it also counts how the atoms share the space.", "Our own script averages the atoms' charges, and gives any maximum of the density on a bond between two like atoms of a non-metal or metalloid to those atoms.", "Electrons between the atoms, as in an electride, count as an atom's unless the density has a maximum there.", "The values leave out spin–orbit coupling."], "structure": {"cell": {"a": 5.868, "c": 4.092}, "sites": [["Sr", "1a", 0, 0, 0], ["Ir", "3g", 0.5, 0, 0.5], ["Sn", "2c", "1/3", "2/3", 0]], "relaxed_in": "r²SCAN", "starting_structure": "a calculated one from the Alexandria database"}, "values": {"mean_charges_e": {"Sr": 1.45, "Ir": -0.92, "Sn": 0.66}, "mean_basin_volumes_Å3": {"Sr": 18.4, "Ir": 23.3, "Sn": 16.9}}, "ground_state": {"method": "r²SCAN", "program": "our DFT code", "energy_above_hull_meV_per_atom": 89, "magnetic_order": "none"}, "run_times": {"this_property": ["Our DFT code, r²SCAN single point with Bader charges (6 atoms, 972 k-points): 35 s on 4 vCPUs (Intel Xeon)."]}}